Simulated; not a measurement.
{"formula": "EuZnGeS4", "space_group": "Fddd", "property": "a calculation that gave no result", "of": "relaxed structure and ground state", "method": {"name": "rev-vdW-DF2", "program": "VASP 6.6.1", "in_general": "The crystal is relaxed with density functional theory in VASP, a plane-wave PAW code, using rev-vdW-DF2, a nonlocal van der Waals functional, with spin. DFT starts from a learned potential's guess (PET-MAD or PET-OMat) where that lies near the starting structure, and from the starting structure too where the guess goes far. A few collinear magnetic orders are tried wherever a moment survives, and the relaxation keeps the starting symmetry unless such an order lowers it. All this is at 0 K, for perfectly ordered crystals, without zero-point energy, spin–orbit coupling or a Hubbard U. VASP gives the energies, forces and stresses, and our own optimiser moves the atoms and the cell, with the stress corrected for the finite cutoff.", "caveats": ["Its measured Zn–S and Ge–S bonds are about equally long, so Zn and Ge are probably mixed in the real crystal. Here they are ordered."]}, "notes": ["Its times may leave out other runs that it had begun."], "structure": {"relaxed_in": null, "starting_structure": "a measured one from the Crystallography Open Database", "before_relaxation": {"space_group": "Fddd", "origin_choice": 2, "cell": {"a": 12.234, "b": 20.398, "c": 20.682}, "sites": [["Eu", "8a", 0.125, 0.125, 0.125], ["Eu", "8b", 0.125, 0.125, 0.625], ["Eu", "16g", 0.125, 0.125, 0.3732], ["Zn", "32h", 0.0862, 0.3041, 0.2498], ["Ge", "32h", 0.1241, 0.2625, 0.7505], ["S", "32h", 0.0007, 0, 0.9167], ["S", "32h", 0.0013, 0.2503, 0.667], ["S", "32h", 0.0044, 0.345, 0.4991], ["S", "32h", 0.0149, 0.0794, 0.7512]]}}, "notes_on_the_results": {"notes": ["It was stopped before it finished."]}, "run_times": {"this_calculation": ["The learned potential PET-OMat, first guess at the structure, which DFT may not use (56 atoms): 8 s on 4 vCPUs (Intel Xeon).", "VASP, rev-vdW-DF2 single point, 2 runs (56 atoms, 4 k-points, spin-polarised, light settings): 34 to 77 min each on 32 vCPUs (AMD EPYC).", "The learned potential PET-OMat, finite-difference Hessian to precondition DFT's relaxation, 2 runs (56 atoms): 11 to 14 s each on 4 vCPUs.", "VASP, rev-vdW-DF2 relaxation, unfinished, 2 runs (56 atoms, spin-polarised): 10 h (16 k-points) and 10 h (2×2×2 k-mesh) on 32 vCPUs (AMD EPYC).", "Together these used 699 vCPU-hours."]}}